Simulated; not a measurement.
{"formula": "EuZn11", "space_group": "I4_1/amd", "property": "Bader charges", "method": {"name": "r²SCAN, with Bader's analysis of the density", "program": "our DFT code", "known_error": "In our tests on over 100 crystals, our DFT code's and VASP's mean charges of an element differed by 0.01 e in the median, and by about 0.3 e at most, in perchlorates, where our DFT code's match a calculation with all the electrons."}, "notes": ["Sites are numbered by element in the order of the structure's list, and are given only where an element's atoms differ by 0.05 e or more.", "A Bader charge is not an oxidation state: in a salt it's usually smaller, and in an alloy it also counts how the atoms share the space.", "Our own script averages the atoms' charges, and gives any maximum of the density on a bond between two like atoms of a non-metal or metalloid to those atoms.", "Electrons between the atoms, as in an electride, count as an atom's unless the density has a maximum there.", "The remaining notes are on the crystal's structure and ground state.", "r²SCAN puts Eu's filled 4f levels too high, which narrows the gap of a compound of divalent Eu or closes it, and its volume can be 5% too small.", "r²SCAN can choose the wrong magnetic order in a metal."], "caution": "The crystal's structure or ground state is in some doubt; see the notes after the results.", "structure": {"origin_choice": 2, "cell": {"a": 10.522, "c": 6.765}, "sites": [["Eu", "4a", 0, 0.75, 0.125], ["Zn", "4b", 0, 0.25, 0.375], ["Zn", "8d", 0, 0, 0.5], ["Zn", "32i", 0.1222, 0.0436, 0.1796]], "relaxed_in": "r²SCAN", "starting_structure": "a calculated one from the Materials Project"}, "values": {"mean_charges_e": {"Eu": 1.3, "Zn": -0.12}, "charges_of_unlike_sites_e": {"Zn1": 0.0, "Zn2": -0.16, "Zn3": -0.12}, "mean_basin_volumes_Å3": {"Eu": 19.8, "Zn": 15.2}}, "ground_state": {"method": "r²SCAN", "program": "our DFT code", "energy_above_hull_meV_per_atom": 0, "magnetic_order": "antiferromagnetic", "kind_of_order_is_decided_in_this_method": false}, "notes_on_the_results": {"notes": ["The remaining notes are on the crystal's structure and ground state.", "The magnetic order is undecided, since the lowest states are too close to rank with confidence."]}, "run_times": {"this_property": ["Our DFT code, r²SCAN single point with Bader charges (24 atoms, 256 k-points, spin-polarised): 2.4 min on 16 vCPUs (AMD EPYC)."]}}